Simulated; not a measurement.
{"formula": "BaSe2O5", "space_group": "P2_1/c", "property": "infrared spectrum", "method": {"name": "r²SCAN, from the harmonic vibrations at Γ and the Born charges", "program": "dft", "known_error": "In our tests of r²SCAN on 200 measured infrared and Raman lines of 41 crystals, half of the frequencies were within 1.6% and nine in ten within 7%, soft ones worst, but no intensity was compared with a measurement."}, "notes": ["By symmetry, the optical modes are 24Ag + 24Bg, seen in Raman spectra alone; and 23Au + 22Bu, seen in infrared spectra alone.", "Only a few kinds of bond are examined in naming a mode's motion, so it may also stretch others.", "The lines are at their harmonic, transverse frequencies. Stability away from Γ wasn't calculated. Intensities are areas, averaged over directions and for a mole of the formula as it's written. A relative one has the largest as 100, and is null where symmetry forbids the line. Brackets give the direction of the field that is absorbed. Only the main shares of the kinetic energy are given.", "The remaining notes are on the crystal's structure and ground state.", "The gap in r²SCAN is typically 20 to 30% too narrow, by our tests."], "structure": {"cell": {"a": 4.577, "b": 11.756, "c": 9.786, "beta": 92.48}, "sites": [["Ba", "4e", 0.2434, 0.1692, 0.4619], ["Se", "4e", 0.1852, 0.6053, 0.7436], ["Se", "4e", 0.2688, 0.5808, 0.355], ["O", "4e", 0.1169, 0.0358, 0.1578], ["O", "4e", 0.1554, 0.1566, 0.7584], ["O", "4e", 0.2335, 0.6913, 0.4598], ["O", "4e", 0.2404, 0.5585, 0.9043], ["O", "4e", 0.2887, 0.6388, 0.2001]], "relaxed_in": "r²SCAN", "starting_structure": "a calculated one from the Materials Project"}, "values": {"infrared_active_lines": 45, "strongest_line_cm-1": 780, "its_intensity_km_per_mol": 688, "total_intensity_km_per_mol": 3779, "highest_polar_longitudinal_frequency_cm-1": 875, "lines": [{"frequency_cm-1": 42, "symmetry": "Ag", "relative_intensity": null, "raman_active": true, "kinetic_energy": "Se 43%, Ba 37%, O 20%"}, {"frequency_cm-1": 44, "symmetry": "Au (∥ b)", "relative_intensity": 0, "raman_active": false, "kinetic_energy": "Se 46%, O 28%, Ba 26%", "motion": "shifts Se₂O₅ groups"}, {"frequency_cm-1": 53, "symmetry": "Ag", "relative_intensity": null, "raman_active": true, "kinetic_energy": "Ba 58%, O 24%, Se 18%"}, {"frequency_cm-1": 58, "symmetry": "Bg", "relative_intensity": null, "raman_active": true, "kinetic_energy": "Se 42%, Ba 38%, O 19%"}, {"frequency_cm-1": 59, "symmetry": "Au (∥ b)", "relative_intensity": 0, "raman_active": false, "kinetic_energy": "Se 52%, Ba 24%, O 24%", "motion": "shifts Se₂O₅ groups"}, {"frequency_cm-1": 65, "symmetry": "Bu (⊥ b)", "relative_intensity": 2, "raman_active": false, "kinetic_energy": "Ba 80%"}, {"frequency_cm-1": 65, "symmetry": "Ag", "relative_intensity": null, "raman_active": true, "kinetic_energy": "Ba 48%, Se 29%, O 23%"}, {"frequency_cm-1": 69, "symmetry": "Bg", "relative_intensity": null, "raman_active": true, "kinetic_energy": "Se 59%, O 27%", "motion": "shifts Se₂O₅ groups"}, {"frequency_cm-1": 72, "symmetry": "Au (∥ b)", "relative_intensity": 0, "raman_active": false, "kinetic_energy": "Ba 57%, Se 27%, O 16%"}, {"frequency_cm-1": 75, "symmetry": "Bg", "relative_intensity": null, "raman_active": true, "kinetic_energy": "Ba 68%, O 17%"}, {"frequency_cm-1": 79, "symmetry": "Ag", "relative_intensity": null, "raman_active": true, "kinetic_energy": "Se 63%, O 23%", "motion": "shifts Se₂O₅ groups"}, {"frequency_cm-1": 81, "symmetry": "Bg", "relative_intensity": null, "raman_active": true, "kinetic_energy": "Ba 42%, Se 32%, O 26%"}, {"frequency_cm-1": 82, "symmetry": "Ag", "relative_intensity": null, "raman_active": true, "kinetic_energy": "Se 53%, Ba 25%, O 22%", "motion": "shifts Se₂O₅ groups"}, {"frequency_cm-1": 85, "symmetry": "Au (∥ b)", "relative_intensity": 8, "raman_active": false, "kinetic_energy": "Ba 38%, O 33%, Se 29%"}, {"frequency_cm-1": 87, "symmetry": "Bu (⊥ b)", "relative_intensity": 0, "raman_active": false, "kinetic_energy": "Se 63%, O 29%", "motion": "shifts Se₂O₅ groups"}, {"frequency_cm-1": 92, "symmetry": "Bu (⊥ b)", "relative_intensity": 8, "raman_active": false, "kinetic_energy": "Ba 53%, Se 28%, O 19%"}, {"frequency_cm-1": 98, "symmetry": "Bg", "relative_intensity": null, "raman_active": true, "kinetic_energy": "Ba 61%, Se 20%, O 19%"}, {"frequency_cm-1": 103, "symmetry": "Bu (⊥ b)", "relative_intensity": 4, "raman_active": false, "kinetic_energy": "Se 49%, O 28%, Ba 22%"}, {"frequency_cm-1": 103, "symmetry": "Ag", "relative_intensity": null, "raman_active": true, "kinetic_energy": "Se 49%, O 28%, Ba 23%"}, {"frequency_cm-1": 104, "symmetry": "Au (∥ b)", "relative_intensity": 2, "raman_active": false, "kinetic_energy": "Se 50%, O 36%", "motion": "turns Se₂O₅ groups"}, {"frequency_cm-1": 107, "symmetry": "Bg", "relative_intensity": null, "raman_active": true, "kinetic_energy": "Se 61%, O 31%", "motion": "shifts Se₂O₅ groups"}, {"frequency_cm-1": 113, "symmetry": "Bu (⊥ b)", "relative_intensity": 5, "raman_active": false, "kinetic_energy": "Se 43%, Ba 29%, O 28%"}, {"frequency_cm-1": 113, "symmetry": "Ag", "relative_intensity": null, "raman_active": true, "kinetic_energy": "Ba 45%, O 28%, Se 27%"}, {"frequency_cm-1": 117, "symmetry": "Bg", "relative_intensity": null, "raman_active": true, "kinetic_energy": "Se 54%, O 37%"}, {"frequency_cm-1": 118, "symmetry": "Au (∥ b)", "relative_intensity": 2, "raman_active": false, "kinetic_energy": "Ba 46%, O 38%, Se 16%"}, {"frequency_cm-1": 118, "symmetry": "Bu (⊥ b)", "relative_intensity": 9, "raman_active": false, "kinetic_energy": "O 46%, Se 40%"}, {"frequency_cm-1": 121, "symmetry": "Ag", "relative_intensity": null, "raman_active": true, "kinetic_energy": "O 51%, Ba 32%, Se 16%"}, {"frequency_cm-1": 122, "symmetry": "Au (∥ b)", "relative_intensity": 0, "raman_active": false, "kinetic_energy": "Se 45%, O 34%, Ba 21%"}, {"frequency_cm-1": 126, "symmetry": "Bg", "relative_intensity": null, "raman_active": true, "kinetic_energy": "O 34%, Se 34%, Ba 32%"}, {"frequency_cm-1": 130, "symmetry": "Au (∥ b)", "relative_intensity": 0, "raman_active": false, "kinetic_energy": "O 59%, Se 23%, Ba 19%"}, {"frequency_cm-1": 133, "symmetry": "Bu (⊥ b)", "relative_intensity": 2, "raman_active": false, "kinetic_energy": "O 75%, Se 17%"}, {"frequency_cm-1": 134, "symmetry": "Ag", "relative_intensity": null, "raman_active": true, "kinetic_energy": "O 49%, Se 42%"}, {"frequency_cm-1": 140, "symmetry": "Bg", "relative_intensity": null, "raman_active": true, "kinetic_energy": "O 67%, Se 22%"}, {"frequency_cm-1": 161, "symmetry": "Ag", "relative_intensity": null, "raman_active": true, "kinetic_energy": "O 95%", "motion": "turns Se₂O₅ groups"}, {"frequency_cm-1": 163, "symmetry": "Bg", "relative_intensity": null, "raman_active": true, "kinetic_energy": "O 64%, Se 33%", "motion": "bends Se₂O₅ groups"}, {"frequency_cm-1": 163, "symmetry": "Bu (⊥ b)", "relative_intensity": 1, "raman_active": false, "kinetic_energy": "O 71%, Se 23%", "motion": "bends Se₂O₅ groups"}, {"frequency_cm-1": 164, "symmetry": "Au (∥ b)", "relative_intensity": 5, "raman_active": false, "kinetic_energy": "O 86%"}, {"frequency_cm-1": 172, "symmetry": "Bu (⊥ b)", "relative_intensity": 0, "raman_active": false, "kinetic_energy": "O 70%, Se 29%", "motion": "bends Se₂O₅ groups"}, {"frequency_cm-1": 173, "symmetry": "Au (∥ b)", "relative_intensity": 0, "raman_active": false, "kinetic_energy": "O 58%, Se 41%", "motion": "bends Se₂O₅ groups"}, {"frequency_cm-1": 176, "symmetry": "Ag", "relative_intensity": null, "raman_active": true, "kinetic_energy": "O 57%, Se 41%", "motion": "bends Se₂O₅ groups"}, {"frequency_cm-1": 176, "symmetry": "Bu (⊥ b)", "relative_intensity": 4, "raman_active": false, "kinetic_energy": "O 79%", "motion": "bends Se₂O₅ groups"}, {"frequency_cm-1": 178, "symmetry": "Bg", "relative_intensity": null, "raman_active": true, "kinetic_energy": "O 87%"}, {"frequency_cm-1": 188, "symmetry": "Ag", "relative_intensity": null, "raman_active": true, "kinetic_energy": "O 89%", "motion": "bends Se₂O₅ groups"}, {"frequency_cm-1": 193, "symmetry": "Bg", "relative_intensity": null, "raman_active": true, "kinetic_energy": "O 69%, Se 23%", "motion": "bends Se₂O₅ groups"}, {"frequency_cm-1": 199, "symmetry": "Au (∥ b)", "relative_intensity": 0, "raman_active": false, "kinetic_energy": "O 81%", "motion": "bends Se₂O₅ groups"}, {"frequency_cm-1": 236, "symmetry": "Bg", "relative_intensity": null, "raman_active": true, "kinetic_energy": "O 81%, Se 17%", "motion": "bends Se₂O₅ groups"}, {"frequency_cm-1": 237, "symmetry": "Au (∥ b)", "relative_intensity": 2, "raman_active": false, "kinetic_energy": "O 78%, Se 21%", "motion": "bends Se₂O₅ groups"}, {"frequency_cm-1": 239, "symmetry": "Bu (⊥ b)", "relative_intensity": 2, "raman_active": false, "kinetic_energy": "O 82%, Se 18%", "motion": "bends Se₂O₅ groups"}, {"frequency_cm-1": 241, "symmetry": "Ag", "relative_intensity": null, "raman_active": true, "kinetic_energy": "O 80%, Se 20%", "motion": "bends Se₂O₅ groups"}, {"frequency_cm-1": 282, "symmetry": "Ag", "relative_intensity": null, "raman_active": true, "kinetic_energy": "O 74%, Se 26%", "motion": "bends Se₂O₅ groups"}, {"frequency_cm-1": 284, "symmetry": "Au (∥ b)", "relative_intensity": 0, "raman_active": false, "kinetic_energy": "O 69%, Se 31%", "motion": "bends Se₂O₅ groups"}, {"frequency_cm-1": 287, "symmetry": "Bu (⊥ b)", "relative_intensity": 3, "raman_active": false, "kinetic_energy": "O 73%, Se 27%", "motion": "bends Se₂O₅ groups"}, {"frequency_cm-1": 292, "symmetry": "Bg", "relative_intensity": null, "raman_active": true, "kinetic_energy": "O 81%, Se 19%", "motion": "bends Se₂O₅ groups"}, {"frequency_cm-1": 305, "symmetry": "Au (∥ b)", "relative_intensity": 35, "raman_active": false, "kinetic_energy": "O 83%, Se 17%", "motion": "bends Se₂O₅ groups"}, {"frequency_cm-1": 308, "symmetry": "Ag", "relative_intensity": null, "raman_active": true, "kinetic_energy": "O 83%, Se 16%", "motion": "bends Se₂O₅ groups"}, {"frequency_cm-1": 326, "symmetry": "Bu (⊥ b)", "relative_intensity": 8, "raman_active": false, "kinetic_energy": "O 88%", "motion": "bends Se₂O₅ groups"}, {"frequency_cm-1": 327, "symmetry": "Bg", "relative_intensity": null, "raman_active": true, "kinetic_energy": "O 86%", "motion": "bends Se₂O₅ groups"}, {"frequency_cm-1": 374, "symmetry": "Bg", "relative_intensity": null, "raman_active": true, "kinetic_energy": "O 86%", "motion": "bends Se₂O₅ groups"}, {"frequency_cm-1": 375, "symmetry": "Ag", "relative_intensity": null, "raman_active": true, "kinetic_energy": "O 91%", "motion": "bends Se₂O₅ groups"}, {"frequency_cm-1": 378, "symmetry": "Bu (⊥ b)", "relative_intensity": 3, "raman_active": false, "kinetic_energy": "O 80%, Se 20%", "motion": "bends Se₂O₅ groups"}, {"frequency_cm-1": 382, "symmetry": "Au (∥ b)", "relative_intensity": 8, "raman_active": false, "kinetic_energy": "O 92%", "motion": "bends Se₂O₅ groups"}, {"frequency_cm-1": 385, "symmetry": "Bu (⊥ b)", "relative_intensity": 10, "raman_active": false, "kinetic_energy": "O 92%", "motion": "bends Se₂O₅ groups"}, {"frequency_cm-1": 395, "symmetry": "Bg", "relative_intensity": null, "raman_active": true, "kinetic_energy": "O 83%, Se 16%", "motion": "bends Se₂O₅ groups"}, {"frequency_cm-1": 398, "symmetry": "Ag", "relative_intensity": null, "raman_active": true, "kinetic_energy": "O 76%, Se 24%", "motion": "bends Se₂O₅ groups"}, {"frequency_cm-1": 399, "symmetry": "Au (∥ b)", "relative_intensity": 0, "raman_active": false, "kinetic_energy": "O 78%, Se 21%", "motion": "bends Se₂O₅ groups"}, {"frequency_cm-1": 410, "symmetry": "Bu (⊥ b)", "relative_intensity": 14, "raman_active": false, "kinetic_energy": "O 78%, Se 22%", "motion": "bends Se₂O₅ groups"}, {"frequency_cm-1": 411, "symmetry": "Au (∥ b)", "relative_intensity": 0, "raman_active": false, "kinetic_energy": "O 78%, Se 22%", "motion": "bends Se₂O₅ groups"}, {"frequency_cm-1": 416, "symmetry": "Ag", "relative_intensity": null, "raman_active": true, "kinetic_energy": "O 81%, Se 19%", "motion": "bends Se₂O₅ groups"}, {"frequency_cm-1": 420, "symmetry": "Bg", "relative_intensity": null, "raman_active": true, "kinetic_energy": "O 81%, Se 19%", "motion": "bends Se₂O₅ groups"}, {"frequency_cm-1": 471, "symmetry": "Ag", "relative_intensity": null, "raman_active": true, "kinetic_energy": "O 90%", "motion": "stretches Se–O antisymmetrically"}, {"frequency_cm-1": 477, "symmetry": "Au (∥ b)", "relative_intensity": 68, "raman_active": false, "kinetic_energy": "O 90%", "motion": "stretches Se–O antisymmetrically"}, {"frequency_cm-1": 505, "symmetry": "Bg", "relative_intensity": null, "raman_active": true, "kinetic_energy": "O 83%, Se 16%", "motion": "stretches Se–O"}, {"frequency_cm-1": 507, "symmetry": "Bu (⊥ b)", "relative_intensity": 23, "raman_active": false, "kinetic_energy": "O 83%, Se 17%", "motion": "stretches Se–O symmetrically"}, {"frequency_cm-1": 512, "symmetry": "Ag", "relative_intensity": null, "raman_active": true, "kinetic_energy": "O 83%, Se 17%", "motion": "stretches Se–O"}, {"frequency_cm-1": 513, "symmetry": "Au (∥ b)", "relative_intensity": 8, "raman_active": false, "kinetic_energy": "O 84%, Se 16%", "motion": "stretches Se–O"}, {"frequency_cm-1": 517, "symmetry": "Bg", "relative_intensity": null, "raman_active": true, "kinetic_energy": "O 85%", "motion": "stretches Se–O"}, {"frequency_cm-1": 551, "symmetry": "Bu (⊥ b)", "relative_intensity": 68, "raman_active": false, "kinetic_energy": "O 86%", "motion": "stretches Se–O antisymmetrically"}, {"frequency_cm-1": 771, "symmetry": "Au (∥ b)", "relative_intensity": 11, "raman_active": false, "kinetic_energy": "O 80%, Se 20%", "motion": "stretches Se–O antisymmetrically"}, {"frequency_cm-1": 780, "symmetry": "Bg", "relative_intensity": null, "raman_active": true, "kinetic_energy": "O 80%, Se 20%", "motion": "stretches Se–O antisymmetrically"}, {"frequency_cm-1": 780, "symmetry": "Bu (⊥ b)", "relative_intensity": 100, "raman_active": false, "kinetic_energy": "O 80%, Se 20%", "motion": "stretches Se–O antisymmetrically"}, {"frequency_cm-1": 783, "symmetry": "Ag", "relative_intensity": null, "raman_active": true, "kinetic_energy": "O 80%, Se 20%", "motion": "stretches Se–O antisymmetrically"}, {"frequency_cm-1": 793, "symmetry": "Bu (⊥ b)", "relative_intensity": 74, "raman_active": false, "kinetic_energy": "O 80%, Se 20%", "motion": "stretches Se–O antisymmetrically"}, {"frequency_cm-1": 793, "symmetry": "Ag", "relative_intensity": null, "raman_active": true, "kinetic_energy": "O 80%, Se 20%", "motion": "stretches Se–O antisymmetrically"}, {"frequency_cm-1": 813, "symmetry": "Bg", "relative_intensity": null, "raman_active": true, "kinetic_energy": "O 86%", "motion": "stretches Se–O"}, {"frequency_cm-1": 814, "symmetry": "Au (∥ b)", "relative_intensity": 5, "raman_active": false, "kinetic_energy": "O 86%", "motion": "stretches Se–O"}, {"frequency_cm-1": 823, "symmetry": "Bu (⊥ b)", "relative_intensity": 17, "raman_active": false, "kinetic_energy": "O 87%", "motion": "stretches Se–O symmetrically"}, {"frequency_cm-1": 832, "symmetry": "Ag", "relative_intensity": null, "raman_active": true, "kinetic_energy": "O 87%", "motion": "stretches Se–O symmetrically"}, {"frequency_cm-1": 837, "symmetry": "Au (∥ b)", "relative_intensity": 2, "raman_active": false, "kinetic_energy": "O 85%, Se 15%", "motion": "stretches Se–O"}, {"frequency_cm-1": 853, "symmetry": "Au (∥ b)", "relative_intensity": 28, "raman_active": false, "kinetic_energy": "O 86%", "motion": "stretches Se–O"}, {"frequency_cm-1": 854, "symmetry": "Bg", "relative_intensity": null, "raman_active": true, "kinetic_energy": "O 86%", "motion": "stretches Se–O"}, {"frequency_cm-1": 864, "symmetry": "Ag", "relative_intensity": null, "raman_active": true, "kinetic_energy": "O 87%", "motion": "stretches Se–O symmetrically"}, {"frequency_cm-1": 866, "symmetry": "Bu (⊥ b)", "relative_intensity": 2, "raman_active": false, "kinetic_energy": "O 87%", "motion": "stretches Se–O symmetrically"}, {"frequency_cm-1": 875, "symmetry": "Bg", "relative_intensity": null, "raman_active": true, "kinetic_energy": "O 83%, Se 17%", "motion": "stretches Se–O"}]}, "ground_state": {"method": "r²SCAN", "program": "dft", "energy_above_hull_meV_per_atom": 0, "magnetic_order": "none"}, "notes_on_the_results": {"notes": ["The Born charges, as means over directions and each element's atoms, are 2.82 for Ba, 2.66 for Se and −1.63 for O. A line's dipole needn't follow from the mean Born charges, since their principal values run from 1.65 to 3.34 for Se and from −3.35 to −0.85 for O."]}, "run_times": {"this_property": ["r²SCAN DFPT Γ-point phonons, permittivity and Born charges with their ground state (32 atoms, 20 k-points, further k-points of its own for the field's response): 5.3 min on 16 vCPUs (Intel Xeon)."]}}